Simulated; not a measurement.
{"formula": "C14H8Fe2N2O8Se2", "space_group": "P2_1", "property": "Mössbauer parameters", "of": {"nucleus": "57Fe"}, "method": {"name": "r²SCAN+rVV10", "program": "dft", "known_error": "In our tests its isomer shifts missed 37 measured ones by 0.07 mm/s on average, and its splittings were typically a quarter off, but far more in FeSi, FeP and FeSe and where d orbitals are nearly degenerate."}, "notes": ["The parameters are for atoms at rest. Velocities are for the γ ray of 14.41 keV. The splitting has the sign of eQVzz, for the excited level's tabulated quadrupole moment Q of +160 mb (Stone, IAEA, INDC(NDS)-0833, 2021). A site's number counts its element's sites in the structure's order.", "The isomer shift is against α-iron, at room temperature, from the density at the nucleus by a straight line that is fitted to the measured shifts of 37 sites."], "caution": "The crystal's structure or ground state is in some doubt; see the notes after the results.", "structure": {"cell": {"a": 7.444, "b": 10.289, "c": 11.78, "beta": 104.1}, "sites": [["N", "2a", -0.0034, -0.0016, 0.1406], ["N", "2a", 0.3916, 0.192, 0.8815], ["H", "2a", 0.0147, 0.123, 0.0035], ["H", "2a", 0.0998, 0.3779, 0.7438], ["H", "2a", 0.0809, 0.7633, 0.2375], ["H", "2a", 0.1877, 0.638, 0.9424], ["H", "2a", 0.2519, 0.5038, 0.8097], ["H", "2a", 0.2659, 0.0627, 0.0346], ["H", "2a", 0.3466, 0.6314, 0.2262], ["H", "2a", 0.4713, 0.4264, 0.9769], ["Fe", "2a", 0.1001, 0.8028, 0.6786], ["Fe", "2a", 0.2293, 0.2175, 0.3698], ["C", "2a", 0.0392, 0.619, 0.9188], ["C", "2a", 0.0477, 0.9698, 0.6812], ["C", "2a", 0.1074, 0.4773, 0.7747], ["C", "2a", 0.1507, 0.9248, 0.1375], ["C", "2a", 0.1728, 0.8129, 0.5475], ["C", "2a", 0.1776, 0.8017, 0.1915], ["C", "2a", 0.2652, 0.2301, 0.5226], ["C", "2a", 0.2809, 0.9691, 0.0772], ["C", "2a", 0.3195, 0.7877, 0.775], ["C", "2a", 0.3266, 0.7259, 0.1849], ["C", "2a", 0.3564, 0.3613, 0.3686], ["C", "2a", 0.3988, 0.1009, 0.359], ["C", "2a", 0.4313, 0.8935, 0.0716], ["C", "2a", 0.454, 0.772, 0.1253], ["O", "2a", 0.0055, 0.077, 0.681], ["O", "2a", 0.2273, 0.8162, 0.4643], ["O", "2a", 0.2883, 0.2436, 0.6218], ["O", "2a", 0.2636, 0.2409, 0.9175], ["O", "2a", 0.3925, 0.077, 0.8519], ["O", "2a", 0.4369, 0.4566, 0.3693], ["O", "2a", 0.4608, 0.7708, 0.8391], ["O", "2a", 0.4872, 0.5268, 0.644], ["Se", "2a", 0.0296, 0.583, 0.627], ["Se", "2a", 0.0706, 0.277, 0.1748]], "relaxed_in": "r²SCAN+rVV10", "starting_structure": "a measured one from the Crystallography Open Database"}, "values": {"sites": {"Fe1": {"isomer_shift_mm_per_s": -0.19, "quadrupole_splitting_mm_per_s": -0.69, "Vzz_1e21_V_per_m2": -3.86, "asymmetry": 0.69, "Vzz_axis": "at 15° to its shortest bond (to C)"}, "Fe2": {"isomer_shift_mm_per_s": -0.17, "quadrupole_splitting_mm_per_s": -0.9, "Vzz_1e21_V_per_m2": -5.38, "asymmetry": 0.17, "Vzz_axis": "towards a neighbouring C"}}, "mean_isomer_shift_mm_per_s": -0.18}, "ground_state": {"method": "r²SCAN+rVV10", "program": "dft", "energy_above_hull_meV_per_atom": 366, "magnetic_order": "none"}, "notes_on_the_results": {"notes": ["By Löwdin's projections, Fe1's d orbitals hold 6.92 electrons, and dxy + dx²−y² − (dxz + dyz)/2 − dz² is −0.09, with z along the axis of Vzz; Fe2's d orbitals hold 6.92 electrons, and dxy + dx²−y² − (dxz + dyz)/2 − dz² is −0.15, with z along the axis of Vzz. These counts move charge from anions to cations, so they compare only between sites with like neighbours, and to about 0.03 electron. A positive imbalance makes Vzz more positive, but uneven p orbitals, which aren't counted, often outweigh it.", "The remaining notes are on the crystal's structure and ground state.", "Its volume ends 7% smaller than in the measured structure from which it began. The calculation leaves out thermal and zero-point expansion.", "In our tests on crystals of molecules, so narrow a gap in r²SCAN+rVV10 was typically 40 to 50% narrower than HSE06's."]}, "run_times": {"this_property": ["r²SCAN+rVV10 single point with electric field gradients (72 atoms, 54 k-points): 1.8 min on 16 vCPUs (Intel Xeon).", "r²SCAN+rVV10 single point (72 atoms, 54 k-points): 2.5 min on 16 vCPUs (Intel Xeon).", "Together these used 68 vCPU-minutes."]}}